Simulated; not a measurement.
{"formula": "Nb2CAs", "space_group": "P6_3/mmc", "property": "the elastic constants, and the bulk, shear and Young's moduli", "method": {"name": "small strains, starting from the crystal as relaxed in optB86b-vdW", "program": "VASP 6.6.1", "run_in": "optB86b-vdW", "as_run": ["VASP strained the relaxed crystal, in optB86b-vdW."], "in_general": "The cell is strained slightly along each independent direction, its atoms are relaxed, and the elastic constants are read from the stresses, in the ground state's own method and magnetic order. The moduli are Hill's means for a dense polycrystal at 0 K. They say how a perfect crystal gives at first, and nothing of when it yields or breaks. Our DFT code, VASP or ABINIT gives the forces and stresses, and our own scripts fit the constants to them. Outside our DFT code they also relax the atoms, and they correct VASP's stress for its cutoff."}, "notes": ["VASP strained the relaxed crystal, in optB86b-vdW."], "values": {"bulk_modulus_in_GPa": 214, "shear_modulus_in_GPa": 126, "Young's_modulus_in_GPa": 315}, "structure": {"cell": {"a": 3.325, "c": 11.928}, "sites": [["Nb", "4f", "1/3", "2/3", 0.5943], ["C", "2a", 0, 0, 0], ["As", "2c", "1/3", "2/3", 0.25]], "relaxed_in": "optB86b-vdW", "starting_structure": "a calculated one from the Materials Project"}, "notes_on_the_results": {"notes": ["Elastic constants in GPa (atoms relaxed under strains of about 2%, x along a and y in the plane of a and b): C₁₁ = 342, C₁₂ = 116, C₁₃ = 166, C₃₃ = 351, C₄₄ = 173.", "A polycrystal, by Hill's mean: bulk modulus 214 GPa, shear modulus 126 GPa, Young's modulus 315 GPa, Poisson's ratio 0.25."]}, "run_times": {"this_calculation": ["The learned potential PET-OMat, finite-difference Hessian to precondition DFT's relaxation, 4 runs (8 atoms): 11 to 12 s each on 4 vCPUs (AMD EPYC), summing to 47 s.", "VASP, optB86b-vdW relaxation in a fixed cell for the elastic constants, 4 runs (8 atoms, 2,400 k-points): from 7.2 min to 39 min (both of those: 3 steps) on 16 vCPUs, summing to 85 min.", "Together these used 23 vCPU-hours."]}}